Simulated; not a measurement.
{"material": "amorphous SiO₂/largely crystalline HfO₂ with an oxide layer of 75% Ti and 25% Tb", "family": "dipole layers between amorphous silica and largely crystalline hafnia", "design": {"dopant": "Tb", "codopant": "Ti", "share": 75}, "added_cations_1e14_per_cm2": {"Tb": 1.81, "Ti": 5.44}, "method": "Learned potentials made this structure. NEP89 quenched the two films, and PET-MAD relaxed them, and then, with every mass set to 25 u, melted the middle of the stack at 5000 K, held it at 3200 K for 4.5 ps, cooled it to 1400 K in 9 ps and then to 100 K, and relaxed it. r²SCAN in our DFT code at 500 eV (PAW, Γ point, dipole correction) then relaxed it for up to 12 steps, towards 0.12 eV/Å. Atoms tagged 0 stayed where the potentials put them, and those tagged 2 moved as one body. The undoped stacks' and crystalline oxides' values were calculated beforehand in our DFT code, with the same PAW files. A threshold shift is the vacuum step of a blank, which is the same stack with a layer of HfO₂, less this stack's. The learned potential is poor for open 4f shells, so it melted Y in place of Tb, and only the DFT relaxation tells the two apart. There Tb is trivalent, with its 4f electrons held in the core, so their levels are left out of the gap.", "check_against_measurements": "This method missed its check: for six elements, differences between mean shifts were 0.32 V off, where 0.25 was allowed and predicting no change gives 0.44. That supports a large change's direction, and not its size. The other quantities are unchecked. No measured shift was compared for Tb. Measured with Ti alone, in other stacks: about +0.25 V for 1 nm of its oxide (Maeng et al., Applied Physics Letters 96, 082905, 2010).", "limits": "There is no silicon channel, gate metal or fixed charge, and the layer was put at the interface by hand. The potentials have no explicit long-range electrostatics. PET-MAD's energies favour large dipoles more than r²SCAN's do, so it probably exaggerates differences between layers. The slab's free faces can set its gap. The melt's height is fixed by an assumed volume for each oxide, which the added thickness mostly repeats.", "note": "This is one small glass. Its step scatters from glass to glass by 0.6 to 1.2 V, depending on the layer, so only the mean of many is a prediction. A state's shares are as our DFT code divides it among the atoms, and another division would give other shares.", "caution": "Some of these results are doubtful; see the notes after them.", "zero_of_the_shifts": "The blank only adds HfO₂ to HfO₂, which should shift nothing, yet its vacuum step lies 0.26 ± 0.05 V from that of the stack with no layer, for an unknown cause. So the zero of these shifts is unsure by about that much, and those from the blank were mostly more negative than the measured ones. This layer's mean shift is negative from the blank and positive from the stack with no layer, so the calculation doesn't show which way it moves a threshold.", "threshold_shift_of_all_cells_V": {"mean": -0.127, "standard_error": 0.06, "cells": 128, "mean_from_the_stack_with_no_layer": 0.138}, "r2SCAN": {"vacuum_step_hafnia_less_silica_eV": -1.101, "slab_gap_eV": 3.278, "highest_filled_state_shares": {"O": 0.94, "Si": 0.0, "Hf": 0.04, "Ti": 0.01, "Tb": 0.0}, "lowest_empty_state_shares": {"O": 0.2, "Si": 0.02, "Hf": 0.0, "Ti": 0.78, "Tb": 0.0}, "threshold_shift_V": -0.07, "largest_force_left_eV_per_angstrom": 0.112, "dopants": {"Tb": {"effective_coordination_number": 5.76, "oxygen_bond_angstrom": 2.283, "share_of_its_oxygens_on_Si": 0.36, "share_of_its_oxygens_on_Hf": 0.64}, "Ti": {"effective_coordination_number": 4.38, "oxygen_bond_angstrom": 1.88, "share_of_its_oxygens_on_Si": 0.28, "share_of_its_oxygens_on_Hf": 0.6}}, "Si_O_Si_bridges": 42, "oxygens_on_one_Si": 12, "O_O_bonds": 0}, "structure_from_the_learned_potentials": {"cell_angstrom": [10.5, 10.5, 29.0], "elements": "O O O O O Si Si O O O O O O O Si O O Si O O O Si Si Si Si O O Si O O O Si O Si O O O O O O O Si O O O Si O Si O O Si Si O O Si O Si O O Si Si O O O Si O Si O O Si O Si Hf Hf Hf Hf Hf O O O O Hf O O Hf O Hf Hf Hf O O O O Hf O Hf O O O O O O O O O O O O O O O Hf Hf O Hf O Hf O O O Hf O Hf O O O O Hf O Hf O Hf Hf Hf O O O O O O O O O Hf O O O O O O O O O Ti Tb Tb O O Ti O Ti Ti O Ti O O Ti", "tags": "11101111001111100001111010001011000001101101100001000001001011000110000121212121212221212211122211122221221121121221221211112211111121221221221111111111111111111111111", "positions_angstrom": [[4.062, 7.874, 12.67], [2.448, 7.632, 10.556], [2.212, 4.491, 10.157], [6.349, 4.383, 5.894], [6.763, 9.017, 9.33], [3.449, 6.876, 11.606], [1.904, 4.41, 11.761], [4.436, 5.867, 10.793], [3.03, 7.819, 6.247], [0.044, 4.913, 8.625], [10.313, 0.311, 10.084], [8.457, 3.83, 12.704], [7.804, 0.392, 10.939], [6.793, 5.527, 11.701], [3.877, 0.548, 11.233], [4.617, 9.996, 6.415], [5.6, 1.878, 5.901], [1.66, 4.864, 8.681], [2.139, 3.711, 7.649], [2.407, 5.845, 12.44], [7.271, 2.755, 15.479], [7.803, 5.321, 12.92], [2.484, 8.908, 9.565], [7.954, 4.515, 6.159], [5.907, 5.286, 10.399], [3.749, 8.804, 8.596], [10.024, 2.492, 7.58], [2.183, 3.877, 6.028], [5.998, 3.653, 10.105], [4.959, 3.397, 7.974], [3.429, 0.706, 12.809], [9.535, 3.295, 11.629], [3.728, 3.622, 5.598], [8.817, 10.15, 6.295], [9.662, 0.844, 5.563], [1.021, 2.878, 5.433], [1.15, 9.013, 8.593], [7.006, 5.223, 14.304], [6.472, 6.301, 9.263], [2.187, 6.271, 8.086], [0.311, 4.233, 11.808], [1.224, 0.252, 16.698], [5.723, 0.973, 8.373], [9.534, 8.362, 10.078], [2.688, 10.228, 10.488], [6.803, 7.678, 8.446], [1.872, 5.429, 5.619], [10.202, 9.527, 9.077], [5.679, 7.827, 7.276], [5.265, 10.192, 11.24], [5.149, 3.364, 6.346], [10.038, 2.383, 5.952], [9.385, 9.998, 7.796], [8.171, 4.303, 7.774], [5.798, 0.552, 6.791], [4.198, 1.868, 10.316], [9.48, 3.697, 8.522], [8.848, 3.365, 5.412], [9.723, 1.767, 12.198], [4.233, 8.568, 7.081], [6.717, 9.677, 10.806], [9.129, 3.227, 10.049], [7.244, 10.468, 6.411], [8.555, 5.945, 5.642], [9.135, 7.288, 6.361], [2.585, 3.29, 12.676], [5.272, 2.423, 9.219], [8.223, 7.359, 7.72], [0.26, 7.228, 6.539], [1.817, 6.752, 6.574], [8.934, 8.699, 5.56], [9.378, 0.394, 11.405], [1.071, 1.408, 23.151], [3.174, 3.084, 17.937], [3.666, 3.158, 22.066], [9.934, 5.113, 19.178], [8.914, 6.658, 22.043], [6.125, 3.057, 19.46], [2.549, 4.906, 21.771], [9.121, 6.874, 19.919], [7.794, 4.909, 21.759], [9.168, 1.865, 15.134], [5.036, 3.162, 23.54], [7.478, 10.152, 23.576], [6.33, 1.406, 23.163], [9.561, 8.538, 17.8], [3.666, 6.66, 22.064], [7.518, 3.215, 17.631], [8.912, 10.158, 22.042], [2.223, 3.155, 23.588], [1.376, 9.31, 17.386], [0.517, 2.592, 14.714], [4.073, 4.816, 18.471], [6.331, 4.908, 23.16], [10.281, 3.157, 23.518], [1.075, 4.905, 23.153], [4.421, 1.551, 17.682], [7.87, 4.808, 18.852], [6.024, 4.388, 16.95], [5.076, 1.414, 21.581], [5.076, 8.408, 21.58], [7.48, 6.658, 23.574], [2.221, 6.658, 23.58], [2.262, 7.755, 14.851], [7.795, 8.407, 21.756], [10.323, 1.411, 21.562], [9.314, 8.22, 15.14], [1.214, 3.981, 18.389], [10.324, 8.412, 21.563], [6.886, 1.286, 17.678], [3.946, 10.235, 19.943], [6.332, 8.405, 23.158], [5.809, 5.084, 19.515], [7.479, 3.159, 23.576], [1.075, 8.409, 23.151], [3.856, 6.68, 20.045], [3.664, 10.161, 22.063], [5.035, 10.161, 23.535], [9.038, 9.807, 19.936], [2.22, 10.158, 23.584], [0.654, 4.105, 16.309], [2.582, 3.348, 16.001], [5.467, 1.094, 19.348], [6.349, 7.043, 19.38], [10.282, 6.659, 23.518], [5.035, 6.659, 23.54], [2.918, 2.731, 19.904], [4.765, 8.453, 19.455], [1.455, 1.519, 17.732], [2.72, 2.191, 14.333], [7.747, 0.331, 15.173], [0.973, 1.946, 19.762], [8.912, 3.159, 22.043], [0.323, 8.829, 19.433], [2.548, 1.41, 21.768], [10.323, 4.906, 21.565], [9.691, 3.11, 19.842], [2.55, 8.412, 21.77], [5.074, 4.912, 21.58], [9.995, 5.566, 17.211], [10.279, 10.164, 23.517], [7.794, 1.407, 21.765], [2.248, 5.863, 16.658], [7.859, 8.402, 19.003], [9.662, 9.669, 12.442], [1.184, 6.914, 19.01], [2.205, 0.423, 15.357], [0.845, 5.383, 14.727], [9.411, 2.99, 16.781], [7.234, 8.495, 11.804], [3.753, 7.853, 17.832], [1.166, 10.498, 19.856], [10.119, 0.351, 16.178], [8.975, 8.072, 11.84], [0.439, 7.411, 16.352], [3.618, 9.349, 14.194], [4.797, 2.41, 14.914], [7.192, 8.718, 17.125], [5.726, 4.202, 15.166], [8.947, 6.472, 12.727], [2.562, 5.999, 14.701], [2.865, 6.405, 18.358], [4.257, 5.198, 14.729], [8.564, 9.375, 16.174], [5.155, 10.186, 15.421], [6.366, 9.768, 19.434], [5.993, 1.114, 15.903]]}, "structure_after_r2SCAN": {"cell_angstrom": [10.5, 10.5, 29.0], "elements": "O O O O O Si Si O O O O O O O Si O O Si O O O Si Si Si Si O O Si O O O Si O Si O O O O O O O Si O O O Si O Si O O Si Si O O Si O Si O O Si Si O O O Si O Si O O Si O Si Hf Hf Hf Hf Hf O O O O Hf O O Hf O Hf Hf Hf O O O O Hf O Hf O O O O O O O O O O O O O O O Hf Hf O Hf O Hf O O O Hf O Hf O O O O Hf O Hf O Hf Hf Hf O O O O O O O O O Hf O O O O O O O O O Ti Tb Tb O O Ti O Ti Ti O Ti O O Ti", "tags": "11101111001111100001111010001011000001101101100001000001001011000110000121212121212221212211122211122221221121121221221211112211111121221221221111111111111111111111111", "positions_angstrom": [[4.241, 7.798, 12.489], [2.442, 7.621, 10.518], [2.283, 4.454, 10.078], [6.349, 4.383, 5.894], [6.81, 8.983, 9.362], [3.535, 6.844, 11.448], [1.958, 4.379, 11.648], [4.456, 5.837, 10.578], [3.03, 7.819, 6.247], [0.044, 4.913, 8.625], [10.362, 0.399, 9.987], [8.495, 3.852, 12.676], [7.869, 0.407, 10.891], [6.716, 5.473, 11.716], [3.948, 0.518, 11.126], [4.617, 9.996, 6.415], [5.6, 1.878, 5.901], [1.66, 4.864, 8.681], [2.139, 3.711, 7.649], [2.524, 5.795, 12.282], [7.376, 2.841, 15.17], [7.869, 5.376, 12.817], [2.477, 8.905, 9.546], [7.954, 4.515, 6.159], [5.952, 5.25, 10.333], [3.749, 8.804, 8.596], [10.024, 2.492, 7.58], [2.183, 3.877, 6.028], [6.08, 3.617, 10.065], [4.959, 3.397, 7.974], [3.541, 0.654, 12.689], [9.556, 3.346, 11.572], [3.728, 3.622, 5.598], [8.817, 10.15, 6.295], [9.662, 0.844, 5.563], [1.021, 2.878, 5.433], [1.15, 9.013, 8.593], [7.195, 5.42, 14.262], [6.553, 6.275, 9.238], [2.187, 6.271, 8.086], [0.365, 4.228, 11.702], [1.181, 0.241, 16.21], [5.723, 0.973, 8.373], [9.554, 8.476, 10.188], [2.711, 10.229, 10.44], [6.803, 7.678, 8.446], [1.872, 5.429, 5.619], [10.202, 9.527, 9.077], [5.679, 7.827, 7.276], [5.335, 10.178, 11.158], [5.149, 3.364, 6.346], [10.038, 2.383, 5.952], [9.385, 9.998, 7.796], [8.171, 4.303, 7.774], [5.798, 0.552, 6.791], [4.225, 1.87, 10.271], [9.48, 3.697, 8.522], [8.848, 3.365, 5.412], [9.688, 1.821, 12.159], [4.233, 8.568, 7.081], [6.811, 9.668, 10.822], [9.095, 3.228, 10.027], [7.244, 10.468, 6.411], [8.555, 5.945, 5.642], [9.135, 7.288, 6.361], [2.705, 3.226, 12.42], [5.307, 2.42, 9.198], [8.223, 7.359, 7.72], [0.26, 7.228, 6.539], [1.817, 6.752, 6.574], [8.934, 8.699, 5.56], [9.453, 0.433, 11.319], [1.057, 1.541, 22.539], [3.334, 3.33, 17.471], [3.651, 3.291, 21.454], [10.049, 5.261, 18.635], [8.899, 6.791, 21.431], [6.325, 3.124, 19.078], [2.535, 5.04, 21.159], [9.14, 7.028, 19.313], [7.78, 5.042, 21.147], [9.217, 1.872, 14.568], [5.022, 3.295, 22.928], [7.464, 10.286, 22.964], [6.316, 1.54, 22.551], [9.503, 8.563, 17.124], [3.652, 6.793, 21.452], [7.826, 3.192, 17.301], [8.897, 10.291, 21.43], [2.208, 3.289, 22.976], [1.33, 9.303, 16.913], [0.673, 2.532, 14.307], [4.128, 5.048, 18.027], [6.316, 5.041, 22.548], [10.266, 3.291, 22.906], [1.061, 5.039, 22.541], [4.582, 1.768, 17.174], [7.996, 4.976, 18.309], [6.128, 4.378, 16.746], [5.061, 1.547, 20.969], [5.062, 8.541, 20.968], [7.465, 6.791, 22.962], [2.207, 6.792, 22.968], [2.241, 7.732, 14.456], [7.781, 8.54, 21.144], [10.308, 1.544, 20.95], [9.23, 8.22, 14.356], [1.29, 4.008, 17.918], [10.309, 8.545, 20.951], [7.04, 1.34, 17.29], [3.968, 10.381, 19.324], [6.318, 8.539, 22.546], [6.027, 5.134, 18.872], [7.464, 3.292, 22.964], [1.06, 8.542, 22.539], [3.681, 6.997, 19.464], [3.65, 10.294, 21.451], [5.02, 10.294, 22.923], [9.034, 9.904, 19.279], [2.206, 10.292, 22.972], [0.729, 4.055, 15.843], [2.69, 3.419, 15.572], [5.564, 1.211, 18.855], [6.313, 7.148, 18.803], [10.267, 6.792, 22.906], [5.021, 6.793, 22.928], [3.011, 2.818, 19.344], [4.757, 8.606, 18.828], [1.407, 1.543, 17.184], [2.785, 2.12, 14.04], [7.775, 0.407, 14.639], [1.022, 1.999, 19.166], [8.898, 3.292, 21.431], [0.292, 8.906, 18.827], [2.533, 1.544, 21.156], [10.309, 5.04, 20.953], [9.624, 3.176, 19.123], [2.536, 8.545, 21.158], [5.059, 5.046, 20.968], [10.015, 5.535, 16.652], [10.265, 10.297, 22.905], [7.78, 1.541, 21.153], [2.229, 5.84, 16.235], [7.842, 8.483, 18.377], [9.86, 9.845, 12.43], [1.117, 6.955, 18.43], [2.257, 0.332, 14.971], [0.917, 5.356, 14.286], [9.562, 2.907, 16.269], [7.342, 8.577, 11.911], [3.795, 7.969, 17.162], [1.174, 10.554, 19.323], [10.129, 0.302, 15.586], [9.088, 8.181, 12.054], [0.352, 7.365, 15.732], [3.751, 9.279, 14.034], [4.927, 2.553, 14.543], [7.149, 8.757, 16.477], [5.863, 4.308, 14.943], [9.067, 6.385, 12.428], [2.658, 5.99, 14.374], [2.881, 6.582, 17.819], [4.416, 5.324, 14.531], [8.507, 9.394, 15.516], [5.214, 10.32, 15.192], [6.388, 9.853, 18.856], [5.992, 1.304, 15.58]]}, "notes_on_the_results": {"known_limit": "Where our DFT code holds a lanthanide's 4f shell in the core, it uses pslibrary's PAW files with an added f projector. That projector was set by agreement with VASP, so a repeat in VASP isn't wholly independent. "}, "run_times": ["melt and quench of 2 cells with the learned potential PET-MAD, 64 runs (167 atoms): 2,082 to 5,155 s each on 4 vCPUs (AMD EPYC, Intel Xeon).", "r²SCAN relaxation in our DFT code, 128 runs (167 atoms): 120 to 1,335 s each on 16 vCPUs (AMD EPYC, Intel Xeon).", "HSE06 single point in our DFT code, 4 runs (167 atoms): 457 to 1,070 s each on 16 vCPUs (AMD EPYC, Intel Xeon)."]}